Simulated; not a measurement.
{"formula": "Ca3GaGe3", "space_group": "Imm2", "property": "orbital make-up of the electronic states", "method": {"name": "r²SCAN, with Löwdin's projections of the states", "program": "our DFT code", "known_error": "In our tests on 61 crystals, our DFT code and VASP agreed within 0.05 eV on a centre and 1 point on a share nine times in ten, but another choice of orbitals often changes a share by 10 to 60% of itself, and typically moves a centre by 0.1 eV, or by 0.3 for an early metal's d and 0.7 for a metal's p."}, "notes": ["Our DFT code projects the states on free atoms' orbitals, made orthogonal by Löwdin's method, and our own script averages over energy, so counts and shares are approximate.", "A shell's centre is the mean energy of the middle 80% of its filled states, over all its element's atoms, and its marks are the means around their 10% and 90% points. Its count includes its share of the bonds, so a formally empty shell has one too.", "Energies are from the Fermi level, and states are counted down to −17 eV. A shell may have gaps between its marks, so its centre is a mean and needn't be a level. Weight in a distant band can pull a mark far out, and the centre too.", "Densities of states are of both spins, and are converged to about 5%, except beside narrow peaks and in dips. Those at the Fermi level are averaged over about 0.1 eV, so beside a steep edge they take in its tail.", "The rest of the states lies in shells that aren't named, such as most elements' outer s, or in no orbital, as between the atoms. Most metals' empty p shells aren't projected on, so their neighbours' counts and shares take in part of that weight.", "The empty d shell of Ca is projected on for the shares, and not for the counts.", "The d shell of Ca is wide enough to take in part of the neighbours' states, so its weight at the Fermi level can be too high."], "values": {"filled_shells": {"Ga 4s": {"electrons_per_atom": 1.2, "centre_eV": -7.3, "lower_mark_eV": -10.4, "upper_mark_eV": -3.2}, "Ga 4p": {"electrons_per_atom": 2.6, "centre_eV": -3.49, "lower_mark_eV": -9.1, "upper_mark_eV": -0.8}, "Ge 4s": {"electrons_per_atom": 1.5, "centre_eV": -8.87, "lower_mark_eV": -11.2, "upper_mark_eV": -4.3}, "Ge 4p": {"electrons_per_atom": 3.5, "centre_eV": -2.85, "lower_mark_eV": -6.5, "upper_mark_eV": -1.1}}, "states_at_the_fermi_level_per_eV_per_atom": 0.35, "mean_states_per_eV_per_atom_in_ranges_from_the_fermi_level": {"−1.5 to 0 eV": 0.29, "−0.3 to 0 eV": 0.31, "0 to 0.3 eV": 0.37, "0 to 1.5 eV": 0.46}, "shares_at_the_fermi_level_percent": {"Ca 3d": 45, "Ge 4p": 28, "Ga 4p": 13, "Ge 4s": 4, "Ga 4s": 3, "the rest": 7}, "states_at_the_fermi_level_per_eV_per_atom_of_its_element": {"Ca 3d": 0.37, "Ga 4s": 0.066, "Ga 4p": 0.33, "Ge 4s": 0.035, "Ge 4p": 0.23}}, "structure": {"cell": {"a": 4.045, "b": 4.518, "c": 18.257}, "sites": [["Ca", "2a", 0, 0, 0], ["Ca", "2a", 0, 0, 0.3664], ["Ca", "2b", 0, 0.5, 0.6803], ["Ga", "2b", 0, 0.5, 0.2513], ["Ge", "2a", 0, 0, 0.5329], ["Ge", "2a", 0, 0, 0.8289], ["Ge", "2b", 0, 0.5, 0.1165]], "relaxed_in": "r²SCAN", "starting_structure": "a calculated one from the Alexandria database"}, "ground_state": {"method": "r²SCAN", "program": "our DFT code", "energy_above_hull_meV_per_atom": 33, "magnetic_order": "none"}, "notes_on_the_results": {"notes": ["Within 1.5 eV of the Fermi level the density of states, per eV and atom and averaged over about 0.1 eV, is highest (0.65) at +0.80 eV. It stays above half of that from −0.13 to +1.18 eV. Within 1.5 eV of the Fermi level it is lowest (0.21) at −0.45 eV."]}, "run_times": {"this_property": ["Our DFT code, r²SCAN single point with density of states, 2 runs (7 atoms, 9×9×9 k-mesh, 17×17×17 k-mesh for the density of states): 60 to 68 s each on 16 vCPUs (AMD EPYC).", "Of these, the runs added for the analysis of the shells (methods run: r²SCAN) used 16 vCPU-minutes.", "Of these, the runs added for the analysis of the Fermi level (methods run: r²SCAN) used 18 vCPU-minutes.", "A calculation may also rest on runs that weren't added for it."]}}